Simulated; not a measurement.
{"formula": "Co2RuGaC", "space_group": "P4/mmm", "property": "optical response and colour of a metal", "method": {"name": "r²SCAN", "program": "dft", "known_error": "In our tests on 21 metals, its reflectance near 633 nm missed the measured one by 4 percentage points in the median, but by 19 to 28 in copper, TiN and AuAl₂, and in an earlier test by 38 in VN."}, "notes": ["The spectrum is that of independent particles, without local fields or spin–orbit coupling. The free electrons' damping isn't calculated, but taken as 0.1 eV. The transitions between bands are smeared by 0.1 eV, and their lifetimes, which would smooth peaks and dips, are left out.", "A reflectance is a flat surface's at normal incidence, and the colour is that of its mirror reflection in daylight. They and ε are means over polarisations. The film is free-standing and has that mean ε, and the sunlight is AM1.5G. The sphere is far smaller than the wavelength, and a value for a range is a mean over photon energy.", "These are the figures of the magnetic order that is given, and can change much with that order. The plasma energy and colour can be far off if the moments are false.", "The lowest plasmon is taken as the first energy at which ε₁ rises through zero with an ε₂ under 2, or under 5 if that zero is sharp. The strongest peak of energy loss can lie far higher. Over 8 eV ε₁ often grazes zero, so the plasmon can be many eV wide, and another zero could have counted. Its energy hasn't been tested against measurement.", "The remaining notes are on the crystal's structure and ground state.", "r²SCAN puts the magnetic metals Cr, Fe and Co too low in energy beside many of their compounds, so one that has been made can seem unstable, most of all where that element is among its competing phases.", "r²SCAN can give a metal moments that are too large, or that the real one lacks, and can choose the wrong order."], "values": {"unscreened_plasma_energy_of_free_electrons_eV": 2.5, "least_unscreened_plasma_energy_over_polarisations_eV": 2.11, "polarisation_of_plasmon_and_onset": "across c", "lowest_plasmon_eV": 16.77, "interband_onset_eV": null, "reflectance_percent": {"450 nm": 47, "550 nm": 52, "633 nm": 55, "650 nm": 56}, "permittivity_at_633_nm": {"ε1": 1.7, "ε2": 24}, "interband_ε2": {"0.5 eV": 29, "0.75 eV": 20, "1 eV": 22, "1.25 eV": 28, "1.5 eV": 37, "2 eV": 23, "3 eV": 13, "5 eV": 13}, "colour_CIELAB": {"L*": 77, "a*": 2, "b*": 6, "C*": 6}, "sunlight_absorbed_by_an_opaque_piece_percent": 47, "daylight_through_a_10_nm_film_percent": 23, "width_of_hyperbolic_range_eV": 0.0, "absorption_of_a_small_sphere_in_water_um2_per_um3": {"400 to 700 nm": 14, "700 to 1350 nm": 3.1}, "mean_interband_ε2_from_800_to_2500_nm": 26}, "structure": {"cell": {"a": 3.75, "c": 3.984}, "sites": [["Co", "2e", 0, 0.5, 0.5], ["Ru", "1a", 0, 0, 0], ["Ga", "1c", 0.5, 0.5, 0], ["C", "1b", 0, 0, 0.5]], "relaxed_in": "r²SCAN", "starting_structure": "a calculated one from the Alexandria database"}, "ground_state": {"method": "r²SCAN", "program": "dft", "energy_above_hull_meV_per_atom": 134, "magnetic_order": "antiferromagnetic"}, "notes_on_the_results": {"notes": ["The free electrons' plasma energy is 2.50 eV (2.7 across c and 2.1 along c). The plasmon is given for light polarised across c, where the crystal conducts best. That polarisation's ε₁ first rises through zero at 0.51 eV, but with an ε₂ of 23 that is too damped to count as a plasmon. The lowest zero that is sharp, or has little loss, is the plasmon at 16.77 eV.", "Up to 8 eV, the mean ε₂ of the transitions between bands has local peaks of 37 at 1.5 eV and 20 at 5.8 eV. For light polarised across c, the ε₂ of the transitions between bands is already over 1 at 0.3 eV, the lowest energy that is looked at, so no onset is given. A clear window, in which it stays under 1 just above the plasmon, is looked for only where the plasmon lies under 5 eV.", "Between 0.5 and 5 eV, a small sphere of it in water absorbs with its most prominent peak at 3.68 eV, where its cross-section for each volume is 30 μm² per μm³ and ε is 2.1 + 9.6i for the polarisation that absorbs most. The sphere's plasmon needs ε₁ near −3.5 and a small ε₂.", "From 2.12 eV to 3.16 eV, ε₁ is negative for one polarisation and positive for another, and that is the widest of several such stretches. But to count as hyperbolic it has to be larger in size than ε₂ in both, and no such range is 0.05 eV wide. Within that stretch it comes nearest at 2.60 eV, where ε is 3.8 + 15i across c and −3.4 + 16i along c."]}, "run_times": {"this_property": ["r²SCAN single point with independent-particle optics (10 atoms, 784 k-points, 196-point k-mesh for the optics, 137 bands, k·p interpolation between the k-points, spin-polarised): 2.6 min on 4 vCPUs (AMD EPYC)."]}}